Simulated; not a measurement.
{"formula": "CeO2", "space_group": "Fm-3m", "property": "point defect", "of": {"defect": "interstitial Mo"}, "method": {"name": "r²SCAN supercell at one k-point, searched from several starting structures in PBEsol, corrected for its size, and set against HSE06's band edges, with the energies of the states that are stable or nearly so from a larger supercell of 117 atoms", "program": "VASP 6.6.1, with our DFT code for the band edges and the permittivity, and pydefect 0.10.1 for the correction", "known_error": "Twenty-nine levels of Ti to Cu, nearly all in tetrahedral semiconductors, were 0.2 eV from measured ones on average, but both in gaps of over 3.5 eV were 0.8 too high; formation energies were 0.5 eV off for Schottky and Frenkel pairs, nearly all in halides, and a like calculation of neutral oxygen vacancies was 0.8 eV off; those tests had no larger supercell and no 4d or 5d guest."}, "notes": ["Charges from +6 to +2 were calculated, in a supercell of 60 atoms whose images lie 10.2 Å apart. There, at one mean-value k-point, away from Γ, VASP relaxed eleven defect structures with PBEsol, and then, with r²SCAN, the best at each charge that the defect held. A relaxation stops, often at its first step in the second functional, once it is predicted to gain under 4 meV more in the first or 8 meV in the second, and that gain is counted. One that runs out of steps may have up to 50 meV left. The size correction (after Kumagai and Oba) uses a static permittivity of 29.", "The remaining notes are on the crystal's structure and ground state.", "The gap in r²SCAN is typically 20 to 30% too narrow, by our tests."], "caution": "Some of these results are doubtful; see the notes after them.", "structure": {"cell": {"a": 5.438}, "sites": [["Ce", "4a", 0, 0, 0], ["O", "8c", 0.25, 0.25, 0.25]], "relaxed_in": "r²SCAN", "starting_structure": "a measured one from the Crystallography Open Database"}, "values": {"host_band_gap_eV": 3.51, "stable_charges": [6, 4, 3, 2, 1], "further_charges_may_be_stable": true, "transition_levels": [{"charges": "+6/+4", "above_valence_band_eV": 1.14, "below_conduction_band_eV": 2.38}, {"charges": "+4/+3", "above_valence_band_eV": 1.73, "below_conduction_band_eV": 1.78}, {"charges": "+3/+2", "above_valence_band_eV": 1.75, "below_conduction_band_eV": 1.77}, {"charges": "+2/+1", "above_valence_band_eV": null, "below_conduction_band_eV": null}], "formation_energy_with_fermi_level_at_valence_band_top_eV": {"+6": -10.11, "+5": -8.85, "+4": -7.83, "+3": -6.1, "+2": -4.36, "+1": null}, "formation_energy_with_fermi_level_in_mid_gap_eV": -0.85, "growth_for_these_energies": {"favours_the_defect": "most", "chemical_potentials_from_elements_at_0_K_eV": {"Mo": -0.07}, "in_equilibrium_with": ["solid Ce₁₁O₂₀ from the Materials Project", "solid CeMo₅O₈"]}, "unpaired_electrons": {"+6": 0, "+4": 2, "+3": 1, "+2": 0}, "capture_of_a_carrier": {"charge_before": 3, "captures": "electron", "zero_phonon_line_eV": 1.77, "relaxation_energy_eV": 0.28, "mean_phonon_energy_meV": 47, "huang_rhys_factor": 6.1, "classical_barrier_to_nonradiative_capture_eV": 1.93, "emission_peak_if_radiative_eV": 1.48, "emission_width_at_300_K_eV": 0.32}}, "ground_state": {"method": "r²SCAN", "program": "our DFT code", "energy_above_hull_meV_per_atom": 0, "magnetic_order": "none"}, "notes_on_the_results": {"notes": ["Aligned by the mean electrostatic potential, HSE06's valence-band top lies 0.56 eV below r²SCAN's, and its conduction-band bottom 0.79 eV above r²SCAN's, whose gap is 2.16 eV with the supercell's settings. Unless it is said below, a deep level stays put while those edges move, so its depth changes by that edge's shift.", "With r²SCAN, VASP also relaxed the states that are stable or nearly so in a larger supercell, of 117 atoms whose images lie 12.8 Å apart, and corrected them likewise. That changed their energies by −0.09 eV at +6, −0.02 eV at +5, +0.01 eV at +4, +0.01 eV at +3 and −0.02 eV at +2. The results include those changes, while the structures, the relaxation that follows a capture and any other state's energy are the first cell's. Counting from the valence-band top, the first cell alone gave (+6/+4) at 1.09 eV; (+4/+3) at 1.72 eV; (+3/+2) at 1.78 eV; (+2/+1) not settled; (+1/0) not settled.", "The level (+6/+4) takes more than one electron at once (negative U), and there the charge +5 lies 0.12 eV higher. The level (+2/+1) isn't settled: at a charge of +1, its electron might trap itself in so polar a crystal, and no distortion that would trap it was calculated. It isn't known whether the defect can turn negative.", "At a charge of +4, with two unpaired electrons and 75% of the atoms' spin on one Mo, it has 8 O at 2.13 to 2.19 Å. At a charge of +3, with one unpaired electron and 80% of the atoms' spin on one Mo, it has 8 O at 2.18 Å. At a charge of +2, it has 8 O at 2.21 Å. At a charge of +6, it has 4 O at 1.83 Å.", "From its element at 0 K, whatever else that would form, it costs 0.07 eV less.", "At a charge of +3 the defect can capture an electron from the conduction-band bottom, which frees 1.77 eV. The atoms then move, by 1.3 amu^½ Å in mass-weighted distance, and give 0.28 eV to phonons, so the emission peaks at 1.48 eV. Of that relaxation, 0.14 eV is the correction for the cell's size, mostly for the ions' polarisation beyond it. The motion and its forces are only those within the cell. By the forces that set off that motion, the phonons' mean energy is 47 meV, and so the Huang–Rhys factor is 6.1. That makes the band 0.27 eV wide at half its height in the cold, and 0.32 eV at 300 K. The two states' parabolas cross 1.9 eV up, which is the classical barrier to capture without light. Any error in HSE06's gap passes into these energies. Stiff modes rule the phonons' mean energy, so the Huang–Rhys factor is a lower bound. This isn't the light of a transition within Mo's own d or f shells, which wasn't calculated. The electron is taken from its band's edge, though by this method it first traps itself in this crystal, by 0.26 eV, which would lower the zero-phonon line by as much. In our tests in GaN, this method's emission peaks were 0.15 to 0.9 eV too low.", "Where Mo has a partly filled d or f shell, its levels are less sure, since r²SCAN misplaces such a shell. Much of the conduction-band bottom lies on Ce, whose 4f levels r²SCAN misplaces, so the defect's levels are less sure than usual. At a charge of +6 the correction for the cell's size is 3.7 eV. It takes the charge as a point, and hasn't been tested here at so high a charge, so what rests on that state is less sure than usual.", "These further numbers aren't settled. With a calculated band mass of 3.3 free-electron masses, a hydrogen-like model would bind the electron at a charge of +1 by roughly 0.22 eV, though it doesn't hold for so tight an orbit.", "Whether a charge more negative than +1 is stable isn't known, since that turns on an energy that this method can't give.", "These numbers aren't settled, and are only for information. With the Fermi level at the valence-band top, the formation energy came out at −1.02 eV or less at a charge of +1 and 2.44 eV or less at 0. A bound isn't a run's energy, but that of the next charge with a weakly bound carrier added.", "O₂ is taken as no richer than at 1000 K and 1 bar, and all else is at 0 K. With the Fermi level less than 2.18 eV above the valence-band top its energy is below zero, so it would form until it had pushed the Fermi level back.", "The size correction reaches 3.7 eV in the first supercell, so the energy at a charge of +6, +5 and +4 is less sure. The charge +3 is stable by only 0.01 eV, which is within this method's error, so it may not be stable at all. Each charge's spin was chosen at a k-point that splits degenerate levels, and in PBEsol unless another came close there, so a higher one may be the true one. Only its likeliest places were calculated, so a lower one may have been missed. Only the nearest neighbours are listed, so longer bonds may be left out. HSE06 often makes so wide a gap too narrow, by a few tenths of an eV or, in the widest, by over 2 eV, so levels may lie further from one edge or both than is given, and one just inside the true gap may be missed. The edges' error also passes into the formation energies of charged states, and of those with a shallow or localised carrier.", "This defect has no settled list of stable charges in HSE06 or DD-RSH-CAM, so the functionals aren't compared on those, or on whether it has donor or acceptor levels. Of the levels that can be compared, (+6/+4) differs most: r²SCAN, HSE06 and DD-RSH-CAM put it 32%, 39% and 33% of the way up their gaps, and differ by 7% of the gap. Levels that aren't settled in r²SCAN, HSE06 or DD-RSH-CAM are left out of this comparison, and the functionals may differ more on those. These results aren't independent: each hybrid starts from r²SCAN's structures and spins and tries no other charge, and r²SCAN takes HSE06's band edges.", "Across a series of dopants between the atoms in this crystal, r²SCAN, HSE06 and DD-RSH-CAM mostly agree on the trend of the levels that all three give as values. Among 6 dopants, 20 pairs of those levels have the same charges and lie at least 5% of the gap apart in some functional, and all three put 16 of these pairs in the same order. That leaves out any level that one of them doesn't settle, on which they may agree less."]}, "run_times": {"this_property": ["Our DFT code, r²SCAN single point (3 atoms, 6×6×6 k-mesh): 2 s on 4 vCPUs (AMD EPYC).", "Our DFT code, HSE06 single point with band energies (3 atoms, 6×6×6 k-mesh, bands at 4 k-points): 15 s on 16 vCPUs (AMD EPYC).", "Our DFT code, r²SCAN single point with band energies (3 atoms, 432 k-points, bands at 4 k-points): 3 s on 4 vCPUs (AMD EPYC).", "Our DFT code, r²SCAN DFPT Γ-point phonons, permittivity and Born charges with their ground state (3 atoms, 7×7×7 k-mesh, 8×8×8 k-mesh for the field's response in a reduced basis, 12×12×12 k-mesh for the sum of the electric susceptibility): 41 s on 4 vCPUs (AMD EPYC).", "pydefect, finite-size charge corrections, 23 runs: 1 to 4 s each on 4 vCPUs, summing to 50 s.", "Its runs, timed or not, include those on the perfect crystal, and any on an element, but not those behind its hull of competing phases."]}}